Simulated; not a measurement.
{"reaction": "[MoCl₃(OH)(H₂O)₂] + H⁺ + e⁻ ⇌ [MoCl₃(H₂O)₃]", "what": "Reduction of Mo(IV) with 3 × chloride, at a net charge of 0, to Mo(III), with a proton for each electron", "ligand": {"name": "chloride", "as_a_neutral_molecule": "HCl", "SMILES_without_its_movable_protons,_and_with_its_donors_numbered": "[Cl-:1]"}, "about": "An equilibrium in water at 25 °C and infinite dilution, of the sort that decides what wet etches, cleans and polishes dissolve and keep in solution. A complex here has one central atom, and is given in its lowest form found, with whatever number of bound waters that has. Ions and ligands are crossed to fill series, so many of these species would really precipitate, polymerise or react further, or form too slowly to be seen, and none of that is considered.", "series": ["Reduction of M(IV) with 3 × chloride, at a net charge of 0, to M(III), with a proton for each electron", "Reduction of Mo(IV) with 3 × L, at a net charge of 0, to Mo(III), with a proton for each electron", "Reduction of Mo(IV) with n × chloride, at a net charge of 0, to Mo(III), with a proton for each electron", "Reduction of Mo(IV) with 3 × chloride, at a net charge of q, to Mo(III), with a proton for each electron"], "method": {"solvent": "There are two models of the water, both inside a continuum. The fuller one gives each solute 12 explicit outer waters, beyond any that are bound to its centre. The other has no outer waters. The continuum has no hydrogen bonds, and hydrates small or highly charged ions too weakly, so without outer waters a reaction that neutralises charge is often too favourable by many powers of ten.", "structures": "The learned potential OrbMol-v2, with a cheap continuum and corrections from DFT, searched the number of bound waters, the donors, the protons' places, the shape and the conformation. The lowest forms were then relaxed in B3LYP-D4 by PySCF, in C-PCM water with SMD's radii, with def2-SVP on H to F, def2-TZVP on heavier atoms (less the main groups' f functions), and diffuse functions on N, chalcogens and halogens. They were ranked by their free energy in ωB97M-V, the main method, less 8 kJ/mol for each bound water, which is our estimate of its gain from outer waters. The lowest was given outer waters, as were any close second and any likely form with one or two more bound waters, which may last only among outer ones. The lowest of those was then taken, by that method and the potential's vibrations, or by DFT's own where those were in doubt. It's used in every method. The model with no outer waters uses the form from which that cluster was begun, which needn't be its own lowest. Except under its clusters, a species is described below as it is with no outer waters.", "outer_waters": "The learned potential searched about 250 arrangements of the outer waters on that form, and B3LYP-D4 relaxed the whole of the likeliest cluster in which the solute keeps its protons and ligands. Its vibrations are from one-sided differences of DFT's forces, less the potential's estimate of their anharmonic error. A solute X has the chemical potential of X(H₂O)₁₂, less that of (H₂O)₁₂ at a twelfth of the liquid's concentration. One minimum so stands for the liquid's many arrangements. Bound waters may come off as it relaxes, which leaves more than 12 outer ones, and those further ones are subtracted at water's own chemical potential. The solute's conformation isn't searched again among the waters, so it may keep an inner hydrogen bond that they would really open. A free ligand, or an ion with only water's ligands, usually has the mean of two or three independent searches. Any CCSD(T) value with outer waters is ωB97M-V's, plus what CCSD(T) changes in the reaction without them, in which each proton is for this counted as H₃O⁺ less H₂O. There is none if a species has another form among the waters.", "free_energies": "All methods share the terms for nuclear motion: a rigid rotor with B3LYP-D4's unscaled harmonic vibrations, from differences of its forces, with Grimme's free-rotor entropy for modes under about 100 cm⁻¹. Small imaginary wavenumbers, which waters' nearly free turns often give, count as real. The terms include the spin's multiplicity and the symmetry number, which for a complex and its clusters is that of its donors on the nearest ideal polyhedron, halved if it's chiral and its ligand isn't. A linear complex has the whole molecule's, if that is larger. Other forms, conformers and orbital degeneracy aren't counted. Solutes are at 1 mol/L, and water is the pure liquid.", "stand_ins": "So it searched again, with a closed-shell element standing in for the centre, for the outer waters of [MoCl₃(OH)(H₂O)₂], and for the outer waters of [MoCl₃(H₂O)₃]. DFT relaxed both results with the real element, and the second was taken if it was clearly lower or a new form.", "energies": "Final energies are single points by PySCF, in the def2-TZVPD basis with density fitting, in SMD's continuum of water at 25 °C, with SMD18's radii for Br and I and at least 2 Å for each metal. Elements past Kr have def2's scalar-relativistic core potentials, and there is no other relativity, no spin–orbit coupling and no counterpoise correction. The second continuum is C-PCM, with 1.2 times the van der Waals radii (1.32 Å for H, and at least 2.4 Å for metals) and no surface tensions. The values in a vacuum are on the same structures. There most ions with two or more negative charges don't bind their last electrons, which only the basis holds in. Open shells are unrestricted. Several fillings of the centre's open shell were tried where its levels lie close.", "water": "With outer waters, a water molecule's chemical potential is the step from (H₂O)₁₂ to (H₂O)₁₃, by the means of about 16 searches of each. Without them, it's that of one molecule in the continuum, at 55.34 mol/L.", "electrons": "The electron is at the standard hydrogen electrode, with H₂ gas at 1 bar calculated in the same method.", "properties": "Charges, spins and Wiberg's bond orders are of ωB97M-V's orbitals in SMD, in intrinsic atomic orbitals that are built on the free atoms' Hartree–Fock orbitals. The frontier levels are that calculation's too, where the lowest empty one is often a diffuse state, and the dipole is about the centre of mass.", "tests": "Of 464 species that were searched again with twice the starts, 13 came out over 14 kJ/mol lower with outer waters, which is 2.5 powers of ten in a constant, and 13 as much higher. The largest fall was 25 kJ/mol. Of 925 searches of outer waters on ions that had several, 1 ended over 25 kJ/mol above their middle one, or the lower of two. Such a stray is left out, but wouldn't be noticed in a complex with a ligand, which nearly always has only one. In 189 reactions with no outer waters, ωB97M-V/def2-QZVPPD was 2.9 kJ/mol from the main method on average (4.2% of their free energies' mean size). In 189 reactions with no outer waters, ωB97M-V by Psi4 was 0.9 kJ/mol from the main method on average (1.3% of their free energies' mean size).", "runs": "The runs below include those on rival forms, whose warnings needn't apply to the forms that are used."}, "results": [{"model": "with 12 outer waters", "equation": "[MoCl₃(OH)(H₂O)₂] + H⁺ + e⁻ ⇌ [MoCl₃(H₂O)₃]", "known_error": "Against 76 potentials that were measured, or follow from measured constants, ωB97M-V's values with 12 outer waters were 0.20 V off on average (34% of their mean size), with a mean error of +0.12. The other methods' average misses were: PBE0-D3(BJ) 0.19, r²SCAN-D4 0.31, CCSD(T) 0.08 (on 12). Between like-charged cases that differ only in the ion or the ligand, the 104 changes were off by 35% of their measured mean size, and 96% of the 83 of 0.2 V or more had the right sign. Within one oxidation state, the 46 changes were off by 14% of their measured mean size, and 100% of the 35 of 0.2 V or more had the right sign. The check of ωB97M-V, whose marks were 0.3 V, 50% and 85%, was passed. For the 4 with this case's charges, the mean error was +0.08. For the 6 with this ligand, the mean error was +0.02, with a standard deviation of 0.19. Too few have this ion to give an error for those.", "scatter": "Independent searches of one solute's outer waters scatter by about 6 kJ/mol, which here is a standard deviation of about 0.08 in the value.", "standard potential against the hydrogen electrode, in V": {"ωB97M-V": 0.53, "PBE0-D3(BJ)": 0.38, "r²SCAN-D4": 0.08}, "agreement": "The 3 methods agree in sign, and span 0.45, or 85% of ωB97M-V's value. They share the structures and the model of the water, whose errors aren't in that spread."}, {"model": "with no outer waters", "equation": "[MoCl₃(OH)(H₂O)₂] + H⁺ + e⁻ ⇌ [MoCl₃(H₂O)₃]", "known_error": "Against 76 potentials that were measured, or follow from measured constants, ωB97M-V's values with no outer waters were 0.47 V off on average (83% of their mean size), with a mean error of +0.43. The other methods' average misses were: PBE0-D3(BJ) 0.36, r²SCAN-D4 0.27, LC-ωPBE-D3(BJ) 0.44, CCSD(T) 0.29 (on 12). Between like-charged cases that differ only in the ion or the ligand, the 104 changes were off by 29% of their measured mean size, and 99% of the 83 of 0.2 V or more had the right sign. Within one oxidation state, the 46 changes were off by 18% of their measured mean size, and 100% of the 35 of 0.2 V or more had the right sign. The check of ωB97M-V, whose marks were 0.3 V, 50% and 85%, was missed. For the 4 with this case's charges, the mean error was +0.25. For the 6 with this ligand, the mean error was +0.51, with a standard deviation of 0.38. Too few have this ion to give an error for those.", "standard potential against the hydrogen electrode, in V": {"ωB97M-V": 0.56, "PBE0-D3(BJ)": 0.41, "r²SCAN-D4": 0.13, "LC-ωPBE-D3(BJ)": 0.63}, "agreement": "The 4 methods agree in sign, and span 0.50, or 89% of ωB97M-V's value. They share the structures and the model of the water, whose errors aren't in that spread.", "in_another_continuum": {"ωB97M-V in C-PCM": 0.55}}], "change_per_unit_of_pH_V": -0.059, "free_energy's_parts_kJ_per_mol, with H₂ as the reductant": {"ωB97M-V energy in a vacuum": 4.8, "ωB97M-V SMD solvation": -88.9, "B3LYP-D4 nuclear motion, with spin and symmetry": 30.1, "total with no outer waters": -54.0, "ωB97M-V change to the model with outer waters": 3.1, "total with 12 outer waters": -50.9}, "species": [{"species": "[MoCl₃(OH)(H₂O)₂]", "spin": "triplet", "spins_tried": ["triplet", "singlet"], "ωB97M-V_⟨S²⟩": 2.014, "coordination_number": 6, "shape": "octahedral", "opposite_each_other": ["Cl and Cl", "Cl and H₂O", "H₂O and OH"], "bonds_to_the_centre": [{"donor": "Cl", "B3LYP-D4_lengths_Å": [2.365, 2.368, 2.38], "ωB97M-V_bond_orders": [0.71, 0.7, 0.7]}, {"donor": "OH", "B3LYP-D4_lengths_Å": [1.874], "ωB97M-V_bond_orders": [1.05]}, {"donor": "H₂O", "B3LYP-D4_lengths_Å": [2.206, 2.289], "ωB97M-V_bond_orders": [0.28, 0.24]}], "ωB97M-V_charges_e": {"Mo": 1.41, "Cl, on average": -0.49, "H₂O, on average": 0.17, "OH": -0.28}, "ωB97M-V_spin_on_the_centre": 1.86, "most_positive_proton": {"on": "O", "ωB97M-V_charge_e": 0.443, "B3LYP-D4_bond_length_Å": 0.973}, "ωB97M-V_levels_eV": {"highest filled": -9.069, "lowest empty": -1.25}, "ωB97M-V_dipole_D": 13.94, "ωB97M-V_SMD_solvation_energy_kJ_per_mol": -130.2, "B3LYP-D4_zero_point_energy_kJ_per_mol": 173.3, "symmetry_number": 1, "searched": {"relaxations by the learned potential": 352, "constitutions ranked by DFT": 18, "forms that DFT began to relax": 18}, "other_forms": [{"form": "[MoCl₃(OH)(H₂O)₂]", "spin": "singlet", "shape": "octahedral", "donors": {"Cl": 3, "OH": 1, "H₂O": 2}, "free_energy_above_it_with_no_outer_waters_kJ_per_mol": {"ωB97M-V": 68.4, "PBE0-D3(BJ)": 87.7, "r²SCAN-D4": 98.9, "LC-ωPBE-D3(BJ)": 84.9}}], "B3LYP-D4_harmonic_wavenumbers_cm⁻¹": "22i 76 97 108 120 141 151 161 175 203 220 278 306 329 333 353 407 412 426 632 649 676 809 1579 1586 3686 3714 3735 3788 3809", "B3LYP-D4_atoms_Å": "Mo 0.000 0.000 0.000; Cl 1.273 0.096 -2.008; Cl -0.801 -2.193 -0.398; Cl -0.118 2.349 0.253; O -1.165 -0.090 1.872; O -1.893 0.464 -1.200; O 1.540 -0.376 0.998; H 1.419 -0.472 1.962; H -2.407 1.250 -0.948; H -2.539 -0.253 -1.321; H -1.806 -0.815 1.976; H -1.619 0.720 2.165", "its_clusters_with_outer_waters": [{"hydrogen_bonds_given_to_the_outer_waters": 5, "hydrogen_bonds_taken_from_them": 3, "ωB97M-V_charge_on_them_e": 0.35, "B3LYP-D4_bonds_to_the_centre_Å": {"Cl": [2.359, 2.432, 2.458], "OH": [1.877], "H₂O": [2.138, 2.142]}, "ωB97M-V_chemical_potential_less_that_with_no_outer_waters_kJ_per_mol": -26.7}], "the_first_cluster's_B3LYP-D4_atoms_Å": "Mo 0.000 0.000 0.000; Cl 0.106 0.368 -2.328; Cl -1.390 -1.973 -0.300; Cl 1.317 2.028 0.438; O -0.432 -0.163 2.088; O -1.746 1.239 0.068; O 1.559 -1.019 0.236; H 1.510 -2.013 0.379; H -1.653 2.236 0.141; H -2.536 1.013 0.633; H -1.306 -0.602 2.318; H -0.378 0.701 2.607; O 2.372 1.261 4.323; H 2.664 0.652 3.600; H 1.507 1.608 4.033; O -2.699 -1.430 2.638; H -2.690 -2.067 1.904; H -2.564 -1.957 3.473; O -2.698 3.120 2.938; H -3.261 3.581 3.577; H -3.209 2.335 2.624; O 1.615 -3.625 0.745; H 0.716 -3.963 0.878; H 2.014 -3.582 1.649; O -2.050 -2.728 4.898; H -2.147 -3.692 4.860; H -1.086 -2.554 4.748; O -0.167 2.169 3.254; H -1.073 2.568 3.277; H 0.262 2.569 2.474; O 2.709 -3.140 3.201; H 1.911 -2.822 3.698; H 3.152 -3.782 3.775; O 0.507 -1.998 4.283; H 0.331 -1.371 3.556; H 0.861 -1.444 5.029; O 3.293 -0.482 2.390; H 3.256 -1.395 2.744; H 2.723 -0.527 1.593; O -1.715 3.858 0.456; H -0.807 4.186 0.545; H -2.059 3.796 1.377; O -3.772 0.881 1.776; H -3.555 0.014 2.196; H -4.686 0.815 1.460; O 1.614 -0.490 6.244; H 0.973 -0.050 6.823; H 1.924 0.215 5.615"}, {"species": "[MoCl₃(H₂O)₃]", "spin": "quartet", "spins_tried": ["quartet"], "ωB97M-V_⟨S²⟩": 3.763, "coordination_number": 6, "shape": "octahedral", "opposite_each_other": ["Cl and H₂O", "Cl and H₂O", "Cl and H₂O"], "bonds_to_the_centre": [{"donor": "Cl", "B3LYP-D4_lengths_Å": [2.418, 2.418, 2.419], "ωB97M-V_bond_orders": [0.63, 0.63, 0.63]}, {"donor": "H₂O", "B3LYP-D4_lengths_Å": [2.21, 2.212, 2.213], "ωB97M-V_bond_orders": [0.28, 0.29, 0.29]}], "ωB97M-V_charges_e": {"Mo": 1.22, "Cl, on average": -0.58, "H₂O, on average": 0.18}, "ωB97M-V_spin_on_the_centre": 2.82, "most_positive_proton": {"on": "O", "ωB97M-V_charge_e": 0.442, "B3LYP-D4_bond_length_Å": 0.973}, "ωB97M-V_levels_eV": {"highest filled": -8.356, "lowest empty": 0.452}, "ωB97M-V_dipole_D": 19.9, "ωB97M-V_SMD_solvation_energy_kJ_per_mol": -219.1, "B3LYP-D4_zero_point_energy_kJ_per_mol": 202.8, "symmetry_number": 3, "searched": {"relaxations by the learned potential": 176, "constitutions ranked by DFT": 6, "forms that DFT began to relax": 9}, "B3LYP-D4_harmonic_wavenumbers_cm⁻¹": "54 79 95 101 104 118 125 129 132 151 154 158 288 290 303 341 346 358 444 448 466 638 646 650 1576 1577 1580 3720 3721 3725 3794 3795 3800", "B3LYP-D4_atoms_Å": "Mo 0.000 0.000 0.000; Cl -0.243 1.763 -1.637; Cl -1.956 0.584 1.295; Cl -1.075 -1.719 -1.319; O 1.155 1.364 1.303; O 0.511 -1.582 1.460; O 1.957 -0.439 -0.928; H 2.266 -1.361 -0.892; H 1.390 -1.505 1.871; H 2.122 1.308 1.211; H 0.972 1.319 2.257; H 2.075 -0.155 -1.851; H 0.445 -2.499 1.141", "its_clusters_with_outer_waters": [{"hydrogen_bonds_given_to_the_outer_waters": 6, "hydrogen_bonds_taken_from_them": 4, "ωB97M-V_charge_on_them_e": 0.29, "B3LYP-D4_bonds_to_the_centre_Å": {"Cl": [2.44, 2.45, 2.454], "H₂O": [2.169, 2.174, 2.21]}, "ωB97M-V_chemical_potential_less_that_with_no_outer_waters_kJ_per_mol": -23.6}], "the_first_cluster's_B3LYP-D4_atoms_Å": "Mo 0.000 0.000 0.000; Cl -0.734 1.834 -1.449; Cl -1.327 0.804 1.901; Cl -1.699 -1.596 -0.722; O 1.588 1.265 0.762; O 0.926 -1.630 1.169; O 1.242 -0.746 -1.621; H 1.495 -1.690 -1.518; H 1.866 -1.424 1.442; H 2.497 1.099 0.376; H 1.730 1.170 1.746; H 2.018 -0.246 -1.998; H 1.023 -2.424 0.586; O 2.009 3.006 -2.720; H 1.177 2.751 -2.270; H 2.488 3.591 -2.088; O -0.620 -1.854 3.520; H -1.159 -1.109 3.189; H -0.001 -1.989 2.771; O 5.040 3.179 0.747; H 4.522 3.296 1.590; H 5.961 3.394 0.958; O 2.378 0.920 3.304; H 1.793 0.566 4.021; H 2.909 0.153 3.001; O 0.768 -0.180 5.216; H 0.289 -0.860 4.679; H 1.275 -0.683 5.871; O 3.260 0.663 -2.639; H 3.638 0.400 -3.492; H 2.841 1.562 -2.767; O 3.484 -1.119 1.809; H 3.851 -0.548 1.090; H 4.098 -1.859 1.924; O 3.361 3.486 2.842; H 2.628 3.808 2.268; H 3.069 2.585 3.108; O 4.074 0.756 -0.058; H 3.991 0.713 -1.038; H 4.549 1.592 0.166; O 1.454 -3.398 -0.833; H 0.769 -3.980 -1.199; H 2.254 -3.945 -0.778; O 3.412 4.586 -0.947; H 4.116 4.153 -0.405; H 3.759 5.454 -1.202; O 1.388 4.096 0.930; H 1.312 3.133 0.766; H 2.020 4.399 0.242"}], "run_times": ["a search by a learned potential (OrbMol-v2, with a cheap continuum), with single points and forces by B3LYP-D4 in C-PCM water in PySCF, 3 runs (15 to 16 atoms): 198 to 254 s each on 8 vCPUs (AMD EPYC, Intel Xeon).", "relaxation of the likeliest forms by B3LYP-D4 in C-PCM water, in PySCF, 3 runs (15 to 16 atoms): 489 to 580 s each on 8 vCPUs (AMD EPYC).", "a search by a learned potential (OrbMol-v2, with a cheap continuum), with single points by B3LYP-D4 in C-PCM water in PySCF (3 atoms): 18 s on 8 vCPUs (AMD EPYC).", "relaxation of the likeliest forms by B3LYP-D4 in C-PCM water, in PySCF (3 atoms): 17 s on 4 vCPUs (AMD EPYC).", "vibrations by B3LYP-D4 in C-PCM water, in PySCF, 2 runs (2 to 3 atoms): 5 to 7 s each on 4 vCPUs (AMD EPYC).", "def2-TZVPD single points in PySCF, in four functionals in SMD water, and in ωB97M-V also in C-PCM and a vacuum, 12 runs (2 to 13 atoms): 5 to 474 s each on 4 vCPUs (AMD EPYC, Intel Xeon).", "vibrations by B3LYP-D4 in C-PCM water, in PySCF, 3 runs (12 to 13 atoms): 145 to 221 s each on 16 vCPUs (AMD EPYC).", "a search of outer waters by a learned potential (OrbMol-v2, with a cheap continuum), 2 runs (48 to 49 atoms): 571 to 925 s each on 32 vCPUs (AMD EPYC, Intel Xeon).", "relaxation with outer waters by B3LYP-D4 in C-PCM water, in PySCF, 4 runs (48 to 49 atoms): 879 to 2,070 s each on 16 vCPUs (AMD EPYC, Intel Xeon).", "a search of outer waters by a learned potential (OrbMol-v2, with a cheap continuum), with a closed-shell stand-in for the centre, 2 runs (48 to 49 atoms): 948 to 1,199 s each on 32 vCPUs (AMD EPYC).", "vibrations with outer waters by B3LYP-D4 in C-PCM water, in PySCF, 6 runs (48 to 49 atoms): 1,110 to 2,681 s each on 32 vCPUs (AMD EPYC, Intel Xeon).", "def2-TZVPD single points in PySCF, in three functionals in SMD water, 2 runs (48 to 49 atoms): 1,531 to 1,732 s each on 16 vCPUs (AMD EPYC, Intel Xeon).", "relaxation by B3LYP-D4 in C-PCM water, in PySCF (2 atoms): 17 s on 4 vCPUs (AMD EPYC)."]}